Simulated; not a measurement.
{"formula": "IrSn2", "space_group": "Fm-3m", "property": "surface energy and work function", "of": {"face": "(1 1 0)", "termination": "IrSn2, with IrSn2 at 2.25 Å beneath it as cut"}, "method": {"name": "r²SCAN on a slab", "program": "dft", "known_error": "In our r²SCAN tests, work functions were 0.2 eV too low on average and up to 0.7 (37 faces of 16 crystals), and five elements' mean surface energies within 21% of measurement; compounds' are untested."}, "notes": ["The surface stress is rough: in our test on one face of a metal, it went from 0.8 to 1.9 N/m with the mesh and the thickness.", "The cut breaks 14.0 Ir–Sn (2.76 Å) and 14.0 Sn–Sn (3.18 Å) bonds per nm², for the two new faces together.", "The slab is bare and stoichiometric. A learned potential (PET-OMat) chose its cut and starting positions, from which r²SCAN relaxed it. A reconstruction may have been missed, and no other thickness was tried.", "The values leave out spin–orbit coupling."], "caution": "The crystal's structure or ground state is in some doubt; see the notes after the results.", "structure": {"cell": {"a": 6.367}, "sites": [["Ir", "4a", 0, 0, 0], ["Sn", "8c", 0.25, 0.25, 0.25]], "relaxed_in": "r²SCAN", "starting_structure": "a measured one from the Crystallography Open Database", "slab": {"atoms": 21, "thickness_A": 15.8, "surface_cell": {"a": 4.5, "b": 6.37, "gamma": 90.0}}}, "values": {"surface_energy_J_per_m2": 1.01, "work_function_eV": 4.62, "tensile_surface_stress_averaged_over_directions_N_per_m": 1.8, "outer_atoms_move_out_from_slab_middle_A": {"Ir": -0.13, "Sn": 0.02}}, "ground_state": {"method": "r²SCAN", "program": "dft", "energy_above_hull_meV_per_atom": 0, "magnetic_order": "none"}, "notes_on_the_results": {"notes": ["Another cut of this face gives 0.97 J/m².", "The remaining notes are on the crystal's structure and ground state.", "Learned potentials relaxed some other structures of this formula and put them higher, and DFT didn't calculate them, so one may still be lower."]}, "run_times": {"this_property": ["The learned potential PET-OMat, first guess at the structure, which DFT may not use (3 atoms): 8 s on 4 vCPUs (AMD EPYC).", "The learned potential PET-OMat, screening and relaxations of candidate slabs, 3 runs (at most 112 atoms): from 29 s (1 face) to 85 s (8 faces) on 16 vCPUs, summing to 2.6 min.", "r²SCAN relaxation in a fixed cell, 5 runs (cell with vacuum): from 21 s (12 atoms, 64 k-points, 3 steps) to 7.4 min (42 atoms, 24 k-points, 4 steps) on 16 vCPUs (AMD EPYC), summing to 19 min.", "r²SCAN single point, 5 runs: from 26 s (12 atoms, 144 k-points, cell with vacuum) to 69 s (6 atoms, 1,701 k-points) on 4 vCPUs (Intel Xeon), summing to 3.8 min.", "r²SCAN single point, 5 runs: from 43 s (15 atoms, 144 k-points, cell with vacuum) to 3.6 min (42 atoms, 60 k-points, cell with vacuum) on 16 vCPUs (AMD EPYC), summing to 7.5 min.", "Together these used 7.9 vCPU-hours.", "These runs were for 5 cuts of its faces together."]}}